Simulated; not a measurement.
{"formula": "Co3RhIr4", "space_group": "Pmma", "property": "electric field gradients and quadrupole couplings", "method": {"name": "r²SCAN", "program": "dft", "known_error": "These runs use the DFT code's usual PAW data, as the ground state did."}, "notes": ["The gradients are for atoms at rest. Vzz is the tensor's principal value of largest size. A coupling is the size of eQVzz/h, for the isotope's tabulated quadrupole moment Q (Stone, IAEA, INDC(NDS)-0833, 2021). A site's number counts its element's sites in the structure's order.", "Spin–orbit coupling is left out, which can move the gradients at and beside Ir. In our tests it moved some heavy elements' by next to nothing, and Bi's in Bi₂Se₃ by over half.", "The gradients are those of the magnetic state, whose order, uneven filling of the orbitals or slight distortion can give a site a gradient or an asymmetry that the structure's symmetry forbids. Where it makes a site's atoms differ, the largest is given. An NQR line leaves out the hyperfine field of that order, which would split it.", "The remaining notes are on the crystal's structure and ground state.", "r²SCAN puts the magnetic metals Cr, Fe and Co too low in energy beside many of their compounds, so one that has been made can seem unstable, most of all where that element is among its competing phases.", "r²SCAN can give a metal moments that are too large, or that the real one lacks, and can choose the wrong order."], "caution": "Some of these results are doubtful; see the notes after them.", "structure": {"cell": {"a": 8.565, "b": 5.392, "c": 4.532}, "sites": [["Co", "2a", 0, 0, 0], ["Co", "2e", 0.25, 0, 0.3382], ["Co", "2f", 0.25, 0.5, 0.3413], ["Rh", "2b", 0, 0.5, 0], ["Ir", "4h", 0, 0.2492, 0.5], ["Ir", "4k", 0.25, 0.2417, 0.847]], "relaxed_in": "r²SCAN", "starting_structure": "a calculated one from the Alexandria database"}, "values": {"sites": {"Co1": {"Vzz_1e21_V_per_m2": -2.53, "asymmetry": 0.68, "isotope": "59Co", "quadrupole_coupling_size_MHz": 25.7, "highest_NQR_line_MHz": 5.25}, "Co2": {"Vzz_1e21_V_per_m2": 2.88, "asymmetry": 0.17, "isotope": "59Co", "quadrupole_coupling_size_MHz": 29.3, "highest_NQR_line_MHz": 6.25}, "Co3": {"Vzz_1e21_V_per_m2": null}, "Rh": {"Vzz_1e21_V_per_m2": 1.19, "asymmetry": 0.67}, "Ir1": {"Vzz_1e21_V_per_m2": 8.61, "asymmetry": 0.6, "Vzz_axis": "at 40° to its shortest bond (to Co)", "isotope": "191Ir", "quadrupole_coupling_size_MHz": 170, "highest_NQR_line_MHz": 89.9}, "Ir2": {"Vzz_1e21_V_per_m2": -2.41, "asymmetry": 0.72, "Vzz_axis": "at 88° to its shortest bond (to Co)", "isotope": "191Ir", "quadrupole_coupling_size_MHz": 47.6, "highest_NQR_line_MHz": 25.8}}}, "ground_state": {"method": "r²SCAN", "program": "dft", "energy_above_hull_meV_per_atom": 63, "magnetic_order": "antiferromagnetic", "kind_of_order_is_decided_in_this_method": false}, "notes_on_the_results": {"notes": ["In 10²¹ V/m², Vzz comes out as −0.44 (asymmetry 0.46) at Co3. That isn't given as a value, since it changes much with the k-points.", "By Löwdin's projections in the DFT code, Ir1's d orbitals hold 7.97 electrons, and dxy + dx²−y² − (dxz + dyz)/2 − dz² is −0.04, with z along the axis of Vzz; Ir2's d orbitals hold 7.98 electrons, and dxy + dx²−y² − (dxz + dyz)/2 − dz² is +0.01, with z along the axis of Vzz. These counts move charge from anions to cations, so they compare only between sites with like neighbours, and to about 0.03 electron. A positive imbalance makes Vzz more positive, but uneven p orbitals, which aren't counted, often outweigh it.", "The gradient at Ir1 and Ir2 is less sure than the known error says.", "At Co1, Co2 and Rh, a coarser mesh of k-points may change the gradient by up to a quarter, or by 0.04 × 10²¹ V/m² where it is small.", "The remaining notes are on the crystal's structure and ground state.", "The magnetic order is undecided, since the lowest states are too close to rank with confidence."]}, "run_times": {"this_property": ["r²SCAN single point with electric field gradients (32 atoms, 250 k-points, spin-polarised): 3.2 min on 16 vCPUs (Intel Xeon).", "r²SCAN single point with electric field gradients on a coarser k-mesh as a check (32 atoms, 128 k-points, spin-polarised): 3.8 min on 16 vCPUs (Intel Xeon).", "r²SCAN single point (32 atoms, 224 k-points, spin-polarised): 4.2 min on 16 vCPUs (Intel Xeon).", "Together these used 3.0 vCPU-hours."]}}